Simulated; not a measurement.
{"formula": "Fe2MnSi", "space_group": "Fm-3m", "property": "relaxed structure and ground state", "method": {"name": "AM05", "program": "VASP 6.6.1", "in_general": "The crystal is relaxed with density functional theory in VASP, a plane-wave PAW code, using AM05, a GGA functional, with spin. DFT starts from a learned potential's guess (PET-MAD or PET-OMat) where that lies near the starting structure, and from the starting structure too where the guess goes far. A few collinear magnetic orders are tried wherever a moment survives, and the relaxation keeps the starting symmetry unless such an order lowers it. All this is at 0 K, for perfectly ordered crystals, without zero-point energy, spin–orbit coupling, a Hubbard U or long-range dispersion forces. VASP gives the energies, forces and stresses, and our own optimiser moves the atoms and the cell, with the stress corrected for the finite cutoff."}, "caution": "Some of these results are doubtful; see the notes after them.", "structure": {"cell": {"a": 5.515}, "sites": [["Fe", "8c", 0.25, 0.25, 0.25], ["Mn", "4a", 0, 0, 0], ["Si", "4b", 0.5, 0.5, 0.5]], "relaxed_in": "AM05", "starting_structure": "a calculated one from the Materials Project", "before_relaxation": {"space_group": "Fm-3m", "cell": {"a": 5.547}, "sites": [["Fe", "8c", 0.25, 0.25, 0.25], ["Mn", "4a", 0, 0, 0], ["Si", "4b", 0.5, 0.5, 0.5]]}}, "values": {"volume_Å3_per_atom": 10.48, "density_g_per_cm3": 7.71, "formation_energy_eV_per_atom": -0.415, "band_gap_eV": 0.0, "magnetic_order": "antiferromagnetic", "net_spin_moment_μB_per_formula_unit": 0.0, "largest_atomic_spin_moment_μB": 2.4}, "notes_on_the_results": {"notes": ["Relaxed Fe₂MnSi: space group Fm-3m, 4 atoms in the primitive cell, 10.48 Å³ per atom, 7.71 g/cm³", "Neighbours: Fe has 4 Mn at 2.39 Å, 4 Si at 2.39 Å and 6 Fe at 2.76 Å. Mn has 8 Fe at 2.39 Å and 6 Si at 2.76 Å. Si has 8 Fe at 2.39 Å and 6 Mn at 2.76 Å. The shortest Mn–Mn distance is 3.90 Å and Si–Si 3.90 Å.", "Formation energy: −0.415 eV per atom, from hcp Fe (space group P6_3/mmc, antiferromagnetic in AM05, unlike the real metal; AM05 puts this form 46 meV per atom lower than bcc Fe), fcc Mn (space group Fm-3m, not its usual form) and Si (space group Fd-3m).", "Magnetism: antiferromagnetic, with no net moment. Spins are opposed in half of the Mn–Mn pairs at 3.90 Å and in all at 5.51 Å. The spins form alternating (111) layers, 3.2 Å apart. The moments within atomic spheres, whose radii are about 0.4 of each atom's shortest bond and so grow with it, are Fe ±0.47, Mn ±2.40 μB.", "This is the lowest state found from 14 collinear starts. On the structure relaxed from parallel spins, rougher runs with fewer k-points give the states these energies in meV per Mn, by the share of Mn–Mn pairs that are opposed: this order (half at 3.90 Å and all at 5.51 Å), −12.7; parallel, 0; half at 3.90 Å and 2/3 at 5.51 Å, +33; 2/3 at 3.90 Å and none at 5.51 Å, +70. With each relaxed and with the full k-points, this state lies 21 meV per Mn below parallel spins. The list leaves out the state without moments, which lies at +742.", "This order shifts atoms by up to 0.02 Å, which is averaged out in the structure above.", "Band gap (AM05): none, so it is a metal. The density of states at the Fermi level, averaged over about 0.1 eV, is 0.85 per eV per atom."]}, "run_times": {"this_calculation": ["VASP, AM05 single point, 16 runs: from 11 s (4 atoms, 8×8×8 k-mesh, light settings) to 2.8 min (8 atoms, 1,372 k-points, spin-polarised) on 16 vCPUs, summing to 14 min.", "VASP, AM05 single point, 2 runs (16 atoms, spin-polarised): 4.4 min (128 k-points, light settings) and 7.7 min (280 k-points) on 32 vCPUs (AMD EPYC).", "The learned potential PET-OMat, finite-difference Hessian to precondition DFT's relaxation, 6 runs: from 7 s (4 atoms) to 8 s (16 atoms) on 4 vCPUs (Intel Xeon), summing to 44 s.", "VASP, AM05 relaxation, 5 runs (spin-polarised): from 36 s (4 atoms, 432 k-points, 2 steps) to 20 min (8 atoms, 192 k-points, 9 steps) on 16 vCPUs, summing to 29 min.", "VASP, AM05 relaxation (16 atoms, 120 k-points, spin-polarised, 8 steps): 17 min on 32 vCPUs (Intel Xeon).", "VASP, AM05 single point with band energies (8 atoms, 1,372 k-points, bands at 154 k-points, spin-polarised): 6.3 min on 16 vCPUs (Intel Xeon).", "Together these used 29 vCPU-hours."]}}